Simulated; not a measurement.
{"material": "Fm-3m ScS(100) on I4₁md NbAs(001)", "family": "joints between two conductors", "design": {"substrate": "NbAs", "film": "ScS", "fit": 1}, "method": "One abrupt interface between two stoichiometric slabs in vacuum, at 0 K, with the film strained to the substrate. Indices are on the axes of each space group's standard setting. Each crystal was relaxed beforehand in r²SCAN+rVV10 in VASP. The learned potential PET-MAD ranked its faces and endings, and with D3 chose the arrangement, and but for magnetic metals and some other magnets set the film's thinning and inner displacements and each slab's far face, which DFT holds as they are. On earlier builds of our DFT code (PAW, 480 eV, dipole correction), r²SCAN+rVV10 first relaxed up to 6 Å on each side of the interface, and the same atoms of each slab alone, for up to three pairs of endings. The reported pair is the one that then had the highest work of separation less the cost of its two cuts, which is the potential's less what the bare slabs gain in DFT. The (001) of NbAs is cut with its metal outermost. Wherever its bare slab's outer plane isn't yet wholly of As, the method starts that slab again with its outer bilayer slid and turned over, so that each Nb lies over an atom of As in the next bilayer, and each As over one of Nb. The film is then joined to the substrate again. PET-MAD, with D3, tries 48 placings of the two relaxed slabs as rigid bodies, and r²SCAN+rVV10 relaxes the best. That cell ends 0.75 J/m² below the first, so it's reported, and its positions from the learned potential are that placing's. In the reported joined cell, NbAs's outer plane is wholly of As. The other bare slab is the search's own, and may not be its lowest.", "check_against_measurements": {"summary": "The works were compared with published values for 30 pairs. The 6 pairs of solid elements, whose values rest on estimated surface energies, were 0.27 J/m² off (root mean square), but the 24 of a metal on a carbide, nitride or boride, mostly measured as liquid drops and then raised by 28% (the median by which the solid metals' calculated surface energies exceed their liquids' measured surface tensions), were 1.3 J/m² too high on average, and their differences hardly beat predicting none (1.15 against 1.26 J/m²). The work functions of 41 faces, nearly all of elements, were 0.31 eV off, and 0.11 eV too low on average. Works between other compounds, and the distance, are unchecked. About a fifth of the library was added after this comparison: most of its magnets, ordered alloys and semimetals, every crystal of over 24 atoms, and those with Pr, Nd or a noble gas.", "properties": {"work of separation": {"bar": "missed, with an error in a change of 1.18 J/m², against a bar of 0.45 and 1.44 for predicting no change", "least_change_taken_as_resolved": "1.45 J/m²"}, "contact potential": {"bar": "missed, with an error in a change of 0.41 eV, against a bar of 0.30 and 0.82 for predicting no change", "least_change_taken_as_resolved": "0.45 eV"}}}, "warnings": ["Nothing tests how far the two crystals would react in time, or whether this interface could be grown. Other faces, endings or oxygen contents can give very different values."], "caution": "Some of these results are doubtful; see the notes after them.", "substrate": {"formula": "NbAs", "space_group": "I4_1md", "lattice_lengths_A": [3.454, 3.454, 11.718], "face": "(001)", "cells_in_the_ending": 1, "outer_planes_before_relaxing": "Nb, As at 1.0 Å, Nb at 2.9 Å", "on_the_relaxed_bare_face": "each element's outermost atom lies at a depth of 0.0 Å for As and 1.0 Å for Nb", "bare_work_function_eV": 4.46}, "film": {"formula": "ScS", "space_group": "Fm-3m", "lattice_lengths_A": [5.205, 5.205, 5.205], "face": "(100)", "cells_in_the_ending": 1, "outer_planes_before_relaxing": "ScS, ScS at 2.6 Å", "on_the_relaxed_bare_face": "each element's outermost atom lies at a depth of 0.0 Å for S and 0.4 Å for Sc", "note": "The lattice lengths are the unstrained crystal's, and the bare levels the strained film's.", "bare_work_function_eV": 2.76}, "fit": "8 cells of ScS(100) on 9 of NbAs(001), with [010] along [010], in 107.3 Å² and 152 atoms; the film is strained by −0.5% and −0.5% in the plane and +0.3% along its normal", "values": {"work_of_separation_J_per_m2": 1.09, "shortest_distance_across_A": 2.77, "contact_potential_eV": -1.7}, "standard_errors": {}, "definitions": {"work_of_separation_J_per_m2": "The energy to part the interface into two relaxed slabs, with the film still strained.", "shortest_distance_across_A": "The shortest distance between an atom of the substrate and one of the film.", "contact_potential_eV": "The film's work function less the substrate's, on the bare faces that join."}, "search": ["the learned potential PET-MAD, with D3's dispersion, relaxed 32 placings, and has a work of separation of 2.51 J/m² for the first joined cell, against its own bare slabs", "NbAs ends, before relaxing and in one cell of its face, in Nb, As at 1.0 Å, Nb at 2.9 Å", "ScS ends, before relaxing and in one cell of its face, in ScS, ScS at 2.6 Å"], "other_endings": [], "bonding": "shortest distance across 2.77 Å (Sc–As, the film's atom first); contacts within 1.17 times their covalent radii and 0.7 Å of both atoms' shortest: Sc–As 11.2 per nm² at 2.77–2.80 Å, Sc–Nb 3.7 per nm² at 3.12–3.14 Å", "structure": {"cell_A": [[10.361, 0.0, 0.0], [0.0, 10.361, 0.0], [0.0, 0.0, 38.4]], "symbols": "As Nb As Nb As Nb As Nb As Nb As Nb As Nb As Nb As Nb As Nb As Nb As Nb As Nb As Nb As Nb As Nb As Nb As Nb As Nb As Nb As Nb As Nb As Nb As Nb As Nb As Nb As Nb As Nb As Nb As Nb As Nb As Nb As Nb As Nb As Nb As Nb Sc S Sc S Sc S Sc S Sc S Sc S Sc S Sc S Sc S Sc S Sc S Sc S Sc S Sc S Sc S Sc S Sc S Sc S Sc S Sc S Sc S Sc S Sc S Sc S Sc S Sc S Sc S Sc S Sc S Sc S Sc S Sc S Sc S Sc S Sc S Sc S Sc S Sc S Sc S Sc S", "substrate_atoms": 72, "positions_from_the_learned_potential_A": [[1.72, 1.72, 7.6], [0.0, 10.35, 8.53], [0.0, 1.72, 10.52], [1.73, 10.36, 11.5], [0.0, 10.36, 13.43], [1.73, 1.72, 14.39], [1.73, 5.18, 17.19], [0.0, 6.9, 16.19], [1.72, 5.17, 7.6], [0.0, 3.45, 8.53], [0.0, 5.17, 10.52], [1.73, 3.45, 11.5], [0.0, 3.45, 13.43], [1.73, 5.18, 14.39], [1.73, 8.63, 17.19], [6.91, 10.36, 16.19], [1.72, 8.63, 7.6], [0.0, 6.9, 8.53], [0.0, 8.63, 10.52], [1.73, 6.9, 11.5], [0.0, 6.9, 13.43], [1.73, 8.63, 14.39], [8.64, 8.63, 17.19], [3.46, 6.9, 16.19], [5.18, 1.72, 7.6], [3.45, 10.35, 8.53], [3.45, 1.72, 10.52], [5.18, 10.36, 11.5], [3.45, 10.36, 13.43], [5.18, 1.72, 14.39], [5.18, 5.18, 17.19], [0.0, 10.36, 16.19], [5.18, 5.17, 7.6], [3.45, 3.45, 8.53], [3.45, 5.17, 10.52], [5.18, 3.45, 11.5], [3.45, 3.45, 13.43], [5.18, 5.18, 14.39], [8.64, 1.72, 17.19], [3.45, 10.36, 16.19], [5.18, 8.63, 7.6], [3.45, 6.9, 8.53], [3.45, 8.63, 10.52], [5.18, 6.9, 11.5], [3.45, 6.9, 13.43], [5.18, 8.63, 14.39], [8.64, 5.18, 17.19], [6.91, 3.45, 16.19], [8.63, 1.72, 7.6], [6.91, 10.35, 8.53], [6.91, 1.72, 10.52], [8.64, 10.36, 11.5], [6.91, 10.36, 13.43], [8.64, 1.72, 14.39], [5.18, 1.72, 17.19], [0.0, 3.45, 16.19], [8.63, 5.17, 7.6], [6.91, 3.45, 8.53], [6.91, 5.17, 10.52], [8.64, 3.45, 11.5], [6.91, 3.45, 13.43], [8.64, 5.18, 14.39], [5.18, 8.63, 17.19], [3.46, 3.45, 16.19], [8.63, 8.63, 7.6], [6.91, 6.9, 8.53], [6.91, 8.63, 10.52], [8.64, 6.9, 11.5], [6.91, 6.9, 13.43], [8.64, 8.63, 14.39], [1.73, 1.72, 17.19], [6.91, 6.9, 16.19], [10.35, 6.12, 30.49], [10.35, 3.53, 30.8], [10.35, 3.53, 28.11], [10.35, 6.12, 28.02], [10.35, 6.12, 25.48], [10.35, 3.53, 25.48], [10.35, 3.53, 22.8], [10.35, 6.12, 22.93], [10.35, 6.12, 20.46], [10.35, 3.53, 20.1], [5.17, 6.12, 30.49], [5.17, 3.53, 30.8], [5.17, 3.53, 28.11], [5.17, 6.12, 28.02], [5.17, 6.12, 25.48], [5.17, 3.53, 25.48], [5.17, 3.53, 22.8], [5.17, 6.12, 22.93], [5.17, 6.12, 20.46], [5.17, 3.53, 20.1], [7.76, 3.53, 30.49], [7.76, 0.94, 30.8], [7.76, 0.94, 28.11], [7.76, 3.53, 28.02], [7.76, 3.53, 25.48], [7.76, 0.94, 25.48], [7.76, 0.94, 22.8], [7.76, 3.53, 22.93], [7.76, 3.53, 20.46], [7.76, 0.94, 20.1], [10.35, 0.94, 30.49], [10.35, 8.71, 30.8], [10.35, 8.71, 28.11], [10.35, 0.94, 28.02], [10.35, 0.94, 25.48], [10.35, 8.71, 25.48], [10.35, 8.71, 22.8], [10.35, 0.94, 22.93], [10.35, 0.94, 20.46], [10.35, 8.71, 20.1], [2.58, 3.53, 30.49], [2.58, 0.94, 30.8], [2.58, 0.94, 28.11], [2.58, 3.53, 28.02], [2.58, 3.53, 25.48], [2.58, 0.94, 25.48], [2.58, 0.94, 22.8], [2.58, 3.53, 22.93], [2.58, 3.53, 20.46], [2.58, 0.94, 20.1], [5.17, 0.94, 30.49], [5.17, 8.71, 30.8], [5.17, 8.71, 28.11], [5.17, 0.94, 28.02], [5.17, 0.94, 25.48], [5.17, 8.71, 25.48], [5.17, 8.71, 22.8], [5.17, 0.94, 22.93], [5.17, 0.94, 20.46], [5.17, 8.71, 20.1], [7.76, 8.71, 30.49], [7.76, 6.12, 30.8], [7.76, 6.12, 28.11], [7.76, 8.71, 28.02], [7.76, 8.71, 25.48], [7.76, 6.12, 25.48], [7.76, 6.12, 22.8], [7.76, 8.71, 22.93], [7.76, 8.71, 20.46], [7.76, 6.12, 20.1], [2.58, 8.71, 30.49], [2.58, 6.12, 30.8], [2.58, 6.12, 28.11], [2.58, 8.71, 28.02], [2.58, 8.71, 25.48], [2.58, 6.12, 25.48], [2.58, 6.12, 22.8], [2.58, 8.71, 22.93], [2.58, 8.71, 20.46], [2.58, 6.12, 20.1]], "relaxed_positions_A": [[1.72, 1.72, 7.6], [0.0, 10.35, 8.53], [0.0, 1.72, 10.52], [1.73, 10.36, 11.5], [0.0, 10.35, 13.45], [1.72, 1.73, 14.39], [1.72, 5.18, 17.15], [-0.0, 6.96, 16.2], [1.72, 5.17, 7.6], [0.0, 3.45, 8.53], [0.0, 5.17, 10.52], [1.73, 3.45, 11.5], [0.0, 3.45, 13.42], [1.72, 5.17, 14.38], [1.73, 8.64, 17.31], [6.9, 10.36, 16.16], [1.72, 8.63, 7.6], [0.0, 6.9, 8.53], [0.0, 8.63, 10.52], [1.73, 6.9, 11.5], [0.0, 6.91, 13.45], [1.74, 8.63, 14.41], [8.63, 8.64, 17.31], [3.46, 6.91, 16.16], [5.18, 1.72, 7.6], [3.45, 10.35, 8.53], [3.45, 1.72, 10.52], [5.18, 10.36, 11.5], [3.45, 10.37, 13.43], [5.18, 1.71, 14.42], [5.18, 5.18, 17.33], [-0.0, 10.32, 16.2], [5.18, 5.17, 7.6], [3.45, 3.45, 8.53], [3.45, 5.17, 10.52], [5.18, 3.45, 11.5], [3.46, 3.45, 13.45], [5.18, 5.19, 14.42], [8.63, 1.73, 17.16], [3.46, 10.36, 16.16], [5.18, 8.63, 7.6], [3.45, 6.9, 8.53], [3.45, 8.63, 10.52], [5.18, 6.9, 11.5], [3.45, 6.9, 13.43], [5.18, 8.63, 14.32], [8.64, 5.18, 17.15], [6.86, 3.46, 16.22], [8.63, 1.72, 7.6], [6.91, 10.35, 8.53], [6.91, 1.72, 10.52], [8.64, 10.36, 11.5], [6.91, 10.37, 13.43], [8.64, 1.73, 14.39], [5.18, 1.73, 17.33], [0.0, 3.46, 16.13], [8.63, 5.17, 7.6], [6.91, 3.45, 8.53], [6.91, 5.17, 10.52], [8.64, 3.45, 11.5], [6.9, 3.45, 13.45], [8.64, 5.17, 14.38], [5.18, 8.64, 17.02], [3.5, 3.46, 16.22], [8.63, 8.63, 7.6], [6.91, 6.9, 8.53], [6.91, 8.63, 10.52], [8.64, 6.9, 11.5], [6.91, 6.9, 13.43], [8.62, 8.63, 14.41], [1.73, 1.73, 17.16], [6.9, 6.91, 16.16], [10.35, 6.07, 30.32], [10.35, 3.48, 30.63], [10.35, 3.48, 27.94], [10.35, 6.07, 27.85], [10.36, 6.08, 25.31], [10.36, 3.49, 25.31], [10.36, 3.49, 22.69], [10.36, 6.07, 22.68], [10.36, 6.01, 19.17], [10.36, 3.48, 20.1], [5.17, 6.07, 30.32], [5.17, 3.48, 30.63], [5.17, 3.48, 27.94], [5.17, 6.07, 27.85], [5.18, 6.08, 25.31], [5.18, 3.49, 25.31], [5.18, 3.48, 22.69], [5.18, 6.07, 22.67], [5.18, 6.06, 19.97], [5.18, 3.48, 20.16], [7.76, 3.48, 30.32], [7.76, 0.89, 30.63], [7.76, 0.89, 27.94], [7.76, 3.48, 27.85], [7.77, 3.49, 25.31], [7.77, 0.9, 25.31], [7.76, 0.89, 22.7], [7.77, 3.48, 22.68], [7.81, 3.47, 19.19], [7.8, 0.92, 20.13], [10.35, 0.89, 30.32], [10.35, 8.66, 30.63], [10.35, 8.66, 27.94], [10.35, 0.89, 27.85], [10.36, 0.9, 25.31], [10.36, 8.67, 25.31], [10.36, 8.66, 22.68], [10.36, 0.9, 22.68], [10.36, 0.95, 19.19], [10.36, 8.66, 20.14], [2.58, 3.48, 30.32], [2.58, 0.89, 30.63], [2.58, 0.89, 27.94], [2.58, 3.48, 27.85], [2.59, 3.49, 25.31], [2.59, 0.9, 25.31], [2.59, 0.89, 22.7], [2.58, 3.48, 22.68], [2.54, 3.47, 19.19], [2.56, 0.92, 20.13], [5.17, 0.89, 30.32], [5.17, 8.66, 30.63], [5.17, 8.66, 27.94], [5.17, 0.89, 27.85], [5.18, 0.9, 25.31], [5.18, 8.67, 25.31], [5.18, 8.66, 22.66], [5.18, 0.89, 22.67], [5.18, 0.9, 19.98], [5.18, 8.66, 20.1], [7.76, 8.66, 30.32], [7.76, 6.07, 30.63], [7.76, 6.07, 27.94], [7.76, 8.66, 27.85], [7.77, 8.67, 25.31], [7.77, 6.08, 25.31], [7.76, 6.08, 22.69], [7.77, 8.66, 22.67], [7.78, 8.66, 19.98], [7.8, 6.04, 20.12], [2.58, 8.66, 30.32], [2.58, 6.07, 30.63], [2.58, 6.07, 27.94], [2.58, 8.66, 27.85], [2.59, 8.67, 25.31], [2.59, 6.08, 25.31], [2.59, 6.08, 22.69], [2.59, 8.66, 22.67], [2.58, 8.66, 19.98], [2.56, 6.04, 20.12]], "largest_force_eV_per_A": 0.144}, "notes_on_the_results": {"warnings": ["The joined cell has rearranged, moving an atom of Nb in NbAs by 2.1 Å, and another search could end elsewhere.", "Alone, the slab of NbAs has rearranged, moving an atom of Nb by 2.1 Å, much as in the joined cell. Its bare levels are that slab's, and the work is measured against it.", "The new slab is one more start, and not a search of the face's reconstructions, and the second joined cell is one more placing. A lower joined cell would have a higher work, and could have another line-up and dipole. The comparison with measurements had each search's own bare slabs and joined cell, so it doesn't test a work that is found this way."]}, "run_times": ["structure search with the learned potential PET-MAD and D3 (152 atoms): 147 s on 16 vCPUs (Intel Xeon).", "r²SCAN+rVV10 relaxation of a slab in our DFT code, 3 runs (72 to 152 atoms): 61 to 365 s each on 16 vCPUs (AMD EPYC).", "r²SCAN+rVV10 single point of a slab in our DFT code, 3 runs (72 to 152 atoms): 93 to 358 s each on 16 vCPUs (AMD EPYC).", "r²SCAN+rVV10 single point of a slab in our DFT code, 2 runs (152 atoms): 379 to 630 s each on 16 vCPUs (Intel Xeon).", "r²SCAN+rVV10 single point of a slab in our DFT code, 3 runs (72 to 80 atoms): 96 to 316 s each on 8 vCPUs (AMD EPYC, Intel Xeon).", "r²SCAN+rVV10 relaxation of a slab in our DFT code (72 atoms): 116 s on 8 vCPUs (AMD EPYC).", "search of a film's placings with the learned potential PET-MAD and D3 (152 atoms): 84 s on 16 vCPUs (AMD EPYC).", "r²SCAN+rVV10 relaxation of a slab in our DFT code (152 atoms): 1,376 s on 16 vCPUs (Intel Xeon)."]}